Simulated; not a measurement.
{"formula": "RuSb2", "space_group": "Pnnm", "property": "sound speeds, the Debye temperature, and rough estimates of the thermal conductivity", "method": {"name": "Christoffel's equation for sound, starting from the crystal as relaxed in vdW-DF2", "program": "VASP 6.6.1", "run_in": "vdW-DF2", "by_quantity": ["Debye temperature, longitudinal speed of sound, transverse speed of sound: vdW-DF2, from the elastic constants"], "in_general": "The elastic constants, from strained cells in the ground state's own method, give the speeds and the Debye temperature. Cahill's model gives the conductivity of a glass, and Slack's formula a rough one for the crystal, with no scattering calculated and the anharmonicity guessed from Poisson's ratio. In our test on 51 measured crystals, with r²SCAN's elastic constants, Slack's was typically off by a factor of 2.6, either way. The ground state's own program gives the stresses. Our own scripts fit the elastic constants to them, and apply the published formulas."}, "values": {"longitudinal_sound_speed_of_a_polycrystal_in_km/s": 4.56, "shear_sound_speed_of_a_polycrystal_in_km/s": 2.77, "Debye_mean_of_the_sound_speeds_in_km/s": 3.03, "highest_sound_speed_in_any_direction_in_km/s": 5.08, "lowest_sound_speed_in_any_direction_in_km/s": 2.24, "acoustic_impedance_of_a_polycrystal_in_MRayl": 35.7, "Debye_temperature_from_the_elastic_constants_in_K": 312, "least_lattice_thermal_conductivity_at_300_K_by_Cahill's_model_in_W/(m_K)": 0.63, "lattice_thermal_conductivity_at_300_K_by_Slack's_formula_in_W/(m_K)": 19.5}, "structure": {"cell": {"a": 6.185, "b": 6.984, "c": 3.381}, "sites": [["Ru", "2a", 0, 0, 0], ["Sb", "4g", 0.1836, 0.3597, 0]], "relaxed_in": "vdW-DF2", "starting_structure": "a measured one from the Crystallography Open Database"}, "notes_on_the_results": {"notes": ["Sound, from the elastic constants by VASP's vdW-DF2: in a polycrystal 4.56 km/s lengthwise and 2.77 in shear, from a bulk modulus of 82.4 GPa, a shear modulus of 60.3 GPa and a density of 7.84 g/cm³. Its acoustic impedance is 35.7 MRayl.", "The three waves' speeds in km/s are 4.64, 3.24 and 3.00 along a; 5.00, 3.24 and 2.24 along b; 4.10, 3.00 and 2.24 along c. Over all directions they range from 2.24 to 5.08.", "Debye temperature: 312 K, from a mean speed of 3.03 km/s, which is over the single crystal's directions and weights the slowest waves most.", "Cahill's model gives 0.63 W/(m K) at 300 K for the conductivity that its lattice would have as a glass, which is roughly the least that it could have.", "Slack's formula gives 19 W/(m K) at 300 K, for 6 atoms in the primitive cell and a Grüneisen parameter of 1.31, which is only guessed from Poisson's ratio, 0.21. No scattering of phonons was calculated."]}, "run_times": {"this_calculation": ["The learned potential PET-OMat, finite-difference Hessian to precondition DFT's relaxation, 6 runs (6 atoms): 7 to 11 s each on 4 vCPUs, summing to 58 s.", "VASP, vdW-DF2 relaxation in a fixed cell for the elastic constants, 6 runs (6 atoms, 2,200 k-points, 3 steps): 15 to 35 min each on 16 vCPUs, summing to 2.4 h.", "Together these used 38 vCPU-hours."]}}